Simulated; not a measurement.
{"material": "amorphous Ge₂₇Ga₁₄Si₁₃Te₄₆", "family": "infrared chalcogenide glasses", "design": {"base": "Te", "second": "Si", "second_percent": 13, "third": "Ge", "third_percent": 27, "fourth": "Ga", "fourth_percent": 14}, "nominal_atomic_percent": {"Ga": 14.0, "Ge": 27.0, "Si": 13.0, "Te": 46.0}, "method": "One cell of this glass, which learned potentials quenched from the melt and DFT then relaxed. One cell's values scatter about the glass's. The melts were cooled under a load, which was chosen to bring six trial glasses near their measured densities. So fast a quench leaves more disorder than a real glass has, and the composition may really crystallise or unmix. VASP then calculated the cells in r²SCAN+rVV10 at one k-point, without spin. A cell counts as relaxed if no force is over 0.15 eV/Å. A learned potential proposes how the ions follow a strain or a field, and directions in which it slides are pinned. That can leave one cell's modulus a fifth too high. The moduli are Voigt's averages, an upper bound. Neighbours are counted within 0.4 Å of the sum of their covalent radii but not across four-membered rings, and their means are over the atoms. The mean bond length averages each kind of bond's median. The formation energy is from the elements' crystals and molecules, whose runs had their own cutoff and k-meshes, with no correction. The electrons' responses are plain r²SCAN's. The spectrum is of independent electrons on a finer mesh, with the empty bands raised by HSE06's shift. Tauc's line is fitted where α is 100,000 to 400,000 per cm. The index is at 1550 nm, from that spectrum alone. The index leaves out the defects' absorption, below the Tauc gap or under 0.25 eV in r²SCAN. A nearly gapless cell's index can be a fifth from the others'.", "check_against_measurements": {"summary": "Against measurements on chalcogenide films and glasses, this method's mean error, and its root-mean-square error in a change, were: density 3% low and 4% (32 cases, and 1 with no value); Young's modulus 14% low and 20% (32 cases); index 7% high and 11% (18 cases); dielectric constant κ 4% high and 24% (8 cases, and 2 with no value); Tauc gap 22% low and 29% (27 cases). Over amorphous materials of all sorts, they were 1% high and 2% for 50 bond lengths, and 1% high and 13% for 53 coordination numbers. Between like materials the Tauc gap did no better than predicting no change. There were too few cases to judge dielectric constant κ. No formation energy or thermal conductivity was compared.", "properties": {"density": {"bar": "met", "least_change_taken_as_resolved": "10%"}, "Young's modulus": {"bar": "missed, with an error in a change of 20%, against a bar of 13% and 44% for predicting no change", "least_change_taken_as_resolved": "22%"}, "refractive index": {"bar": "missed, with an error in a change of 11%, against a bar of 3.5% and 22% for predicting no change", "least_change_taken_as_resolved": "13%"}, "mean bond length": {"bar": "missed, with an error in a change of 2.7% among films, against a bar of 2% and 22% for predicting no change", "least_change_taken_as_resolved": "4%"}, "mean coordination number": {"bar": "missed, with an error in a change of 13% (15% among films), against a bar of 10% and 69% for predicting no change", "least_change_taken_as_resolved": "17%"}}, "failed": {"Tauc gap, between like materials": "an error in a change of 29%, against a bar of 9% and 24% for predicting no change"}}, "atoms_in_the_cell": {"Ga": 14, "Ge": 27, "Si": 13, "Te": 46}, "density_g_per_cm3": 5.103, "youngs_modulus_gpa": 33.423, "mean_coordination": 3.22, "mean_bond_length_angstrom": 2.582, "formation_energy_ev_per_atom": -0.026, "bulk_modulus_gpa": 23.409, "shear_modulus_gpa": 13.242, "failures": [], "structure_from_the_learned_potential": {"cubic_cell_side_angstrom": 14.408, "positions_angstrom": {"Ga": [[3.8, 9.896, 12.268], [13.279, 7.53, 6.847], [13.787, 3.134, 14.235], [5.764, 5.898, 3.201], [2.827, 3.82, 12.095], [10.793, 3.583, 7.453], [6.256, 7.93, 8.873], [11.702, 10.611, 8.207], [9.708, 7.501, 6.055], [10.887, 13.093, 14.049], [1.56, 6.244, 6.724], [7.227, 8.843, 0.969], [2.065, 1.428, 6.818], [6.269, 11.486, 9.918]], "Ge": [[3.642, 5.11, 6.313], [13.958, 14.404, 11.568], [6.242, 13.506, 11.284], [12.064, 1.445, 10.783], [8.723, 3.766, 10.532], [7.939, 9.445, 3.309], [7.613, 13.185, 1.323], [0.024, 1.357, 3.303], [5.58, 6.462, 6.994], [8.11, 5.283, 0.32], [3.216, 12.577, 2.012], [10.538, 0.028, 9.41], [8.705, 13.473, 10.784], [2.032, 0.655, 4.497], [8.109, 14.351, 4.79], [0.046, 8.17, 3.409], [14.06, 1.481, 7.294], [5.503, 0.249, 7.954], [9.259, 7.289, 3.686], [3.444, 11.777, 5.831], [4.113, 13.627, 4.198], [0.093, 0.813, 13.89], [9.122, 11.468, 0.293], [2.558, 0.892, 13.716], [5.989, 13.076, 13.762], [9.735, 5.785, 7.728], [12.727, 1.224, 5.194]], "Si": [[13.649, 7.681, 9.199], [6.417, 3.069, 11.28], [9.787, 9.518, 9.047], [5.404, 1.134, 10.308], [9.851, 7.239, 9.658], [0.843, 12.244, 2.333], [0.285, 9.99, 1.735], [3.646, 13.235, 14.165], [14.062, 14.138, 1.571], [11.632, 12.979, 7.791], [11.176, 8.661, 1.288], [10.371, 2.616, 12.033], [2.189, 8.843, 0.994]], "Te": [[8.005, 9.303, 7.24], [0.42, 4.608, 12.337], [13.085, 9.439, 14.268], [3.718, 3.124, 0.192], [5.728, 1.265, 5.5], [10.311, 10.688, 2.559], [13.773, 5.166, 5.823], [11.419, 13.339, 5.302], [6.131, 10.4, 13.413], [7.667, 7.081, 10.948], [11.989, 6.614, 10.884], [9.412, 7.782, 14.088], [6.658, 12.222, 3.611], [0.906, 12.583, 4.926], [7.439, 4.687, 7.04], [12.966, 3.227, 8.971], [4.857, 5.061, 11.09], [13.999, 13.554, 8.422], [2.89, 1.29, 11.051], [3.996, 10.093, 2.274], [1.842, 6.679, 2.208], [4.053, 4.087, 3.966], [3.095, 13.533, 7.935], [9.178, 0.547, 13.006], [2.198, 11.964, 12.569], [13.908, 10.137, 9.524], [12.317, 12.415, 12.023], [8.024, 1.139, 2.328], [1.515, 6.628, 9.355], [7.077, 12.588, 7.678], [11.219, 3.892, 14.009], [8.274, 4.916, 3.065], [11.599, 14.384, 1.772], [8.902, 1.889, 8.507], [8.682, 10.705, 11.028], [11.667, 9.332, 5.833], [5.658, 6.627, 0.656], [11.892, 6.869, 2.895], [0.096, 3.717, 2.284], [6.275, 2.281, 13.772], [4.385, 9.711, 9.607], [10.83, 2.956, 4.926], [5.586, 7.945, 4.819], [2.391, 7.926, 13.057], [3.41, 3.216, 8.083], [1.094, 8.75, 5.8]]}}, "structure_relaxed_by_dft": {"cubic_cell_side_angstrom": 14.398, "positions_angstrom": {"Ga": [[3.785, 9.789, 12.231], [13.157, 7.478, 6.901], [13.653, 3.08, 14.122], [5.844, 6.017, 3.203], [2.741, 3.803, 12.034], [10.737, 3.554, 7.386], [6.275, 7.915, 8.876], [11.76, 10.584, 8.381], [9.783, 7.51, 6.145], [10.735, 13.108, 14.026], [1.539, 6.215, 6.642], [7.45, 9.003, 0.972], [2.177, 1.362, 6.819], [6.19, 11.497, 9.875]], "Ge": [[3.669, 5.095, 6.212], [13.424, 0.08, 11.625], [6.181, 13.528, 11.247], [11.799, 1.64, 10.669], [8.569, 3.865, 10.44], [8.11, 9.556, 3.356], [7.602, 13.182, 1.296], [0.088, 1.275, 3.225], [5.568, 6.469, 7.004], [8.122, 5.341, 0.278], [3.176, 12.513, 1.973], [10.364, 0.093, 9.386], [8.631, 13.489, 10.829], [2.128, 0.655, 4.469], [8.191, 0.029, 4.741], [0.049, 8.239, 3.403], [14.145, 1.458, 7.342], [5.495, 0.229, 7.932], [9.357, 7.382, 3.768], [3.546, 11.743, 5.709], [4.147, 13.57, 4.054], [0.088, 0.777, 13.82], [9.094, 11.381, 0.34], [2.541, 0.827, 13.569], [5.95, 13.064, 13.708], [9.781, 5.788, 7.821], [12.786, 1.156, 5.212]], "Si": [[13.622, 7.607, 9.253], [6.328, 3.092, 11.268], [9.791, 9.513, 9.153], [5.345, 1.156, 10.262], [9.849, 7.237, 9.757], [0.823, 12.182, 2.332], [0.321, 9.954, 1.678], [3.593, 13.153, 14.11], [14.01, 14.03, 1.516], [11.663, 12.972, 8.03], [11.308, 8.66, 1.235], [10.154, 2.744, 12.024], [2.257, 8.787, 1.021]], "Te": [[8.053, 9.291, 7.295], [0.291, 4.51, 12.187], [13.211, 9.327, 14.155], [3.556, 3.084, 0.175], [5.893, 1.35, 5.606], [10.489, 10.69, 2.541], [13.69, 5.148, 5.792], [11.62, 13.196, 5.528], [6.049, 10.385, 13.437], [7.633, 7.12, 11.019], [11.984, 6.621, 11.006], [9.552, 7.774, 14.042], [6.589, 12.322, 3.592], [0.962, 12.548, 4.917], [7.498, 4.75, 6.941], [12.944, 3.268, 8.878], [4.773, 5.082, 11.084], [14.033, 13.671, 8.86], [2.81, 1.276, 10.952], [4.041, 10.059, 2.303], [1.878, 6.693, 2.371], [4.219, 4.076, 3.883], [3.118, 13.424, 7.89], [9.098, 0.607, 13.033], [2.166, 11.862, 12.498], [14.022, 10.053, 9.587], [12.145, 12.293, 11.992], [8.138, 1.17, 2.254], [1.499, 6.531, 9.299], [7.033, 12.54, 7.624], [11.1, 3.831, 14.083], [8.384, 5.029, 3.019], [11.561, 14.346, 1.779], [8.797, 1.925, 8.384], [8.577, 10.732, 11.067], [11.672, 9.408, 5.921], [5.763, 6.761, 0.666], [12.025, 6.873, 2.889], [0.198, 3.61, 2.132], [6.167, 2.337, 13.771], [4.343, 9.668, 9.579], [10.8, 2.795, 4.876], [5.568, 8.016, 4.859], [2.437, 7.793, 13.095], [3.46, 3.226, 8.027], [1.001, 8.756, 5.823]]}}, "run_times": ["melt and quench on a learned NEP in LAMMPS, and an anneal on PET-MAD-S 1.6, 6 runs (100 atoms): 1,150 to 1,248 s each on 4 vCPUs (AMD EPYC).", "r²SCAN+rVV10 relaxation in VASP, 6 runs (100 atoms): 273 to 587 s each on 16 vCPUs (AMD EPYC, Intel Xeon).", "r²SCAN response to a field in VASP, 2 runs (100 atoms): 1,452 to 2,458 s each on 16 vCPUs (AMD EPYC, Intel Xeon).", "r²SCAN+rVV10 force constants in VASP, 2 runs (100 atoms): 619 to 756 s each on 16 vCPUs (AMD EPYC).", "r²SCAN+rVV10 elastic constants in VASP, 6 runs (100 atoms): 592 to 1,948 s each on 16 vCPUs (AMD EPYC, Intel Xeon).", "HSE06 levels in VASP, 4 runs (100 atoms): 164 to 214 s each on 16 vCPUs (AMD EPYC, Intel Xeon).", "r²SCAN optical spectrum in VASP, 4 runs (100 atoms): 373 to 1,082 s each on 16 vCPUs (AMD EPYC, Intel Xeon).", "r²SCAN response to a field in VASP, with no result, 2 runs: 61 to 99 s each on 16 vCPUs (AMD EPYC, Intel Xeon)."]}